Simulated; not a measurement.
{"formula": "K3Nb2AsSe11", "space_group": "Cc", "property": "the gap in a hybrid made for molecules, with unscreened exchange at long range", "method": {"name": "a long-range corrected hybrid, starting from the crystal as relaxed in r²SCAN+rVV10", "program": "dft", "settings": {"hybrid": "LC-wPBE"}, "run_in": "LC-ωPBE", "as_run": ["The DFT code calculated the crystal as relaxed in r²SCAN+rVV10, with no atom moved, in LC-ωPBE, which has no exact exchange at short range and 100% at long range, on PBE."], "in_general": "CAM-B3LYP (Yanai et al., 2004) and LC-ωPBE (Vydrov and Scuseria, 2006) lack a crystal's screening. Spin–orbit coupling and zero-point motion are left out. Allowing for those, in our tests CAM-B3LYP's gaps were 1 to 3 eV too wide in semiconductors and main-group oxides, and LC-ωPBE's 4 to 5, reaching 5 and 7 with partly filled d shells. CAM-B3LYP was within about 1 eV in alkali halides and alkaline-earth fluorides. The DFT code gives the levels and the moments. Our own scripts find the band edges, taking levels between the k-mesh's points from a like hybrid of shorter range."}, "notes": ["The DFT code calculated the crystal as relaxed in r²SCAN+rVV10, with no atom moved, in LC-ωPBE, which has no exact exchange at short range and 100% at long range, on PBE."], "structure": {"cell": {"a": 14.928, "b": 12.868, "c": 9.944, "beta": 100.68}, "sites": [["K", "4a", 0, 0.0687, 0], ["K", "4a", 0.1174, 0.4192, 0.7527], ["K", "4a", 0.2453, 0.0758, 0.6643], ["Nb", "4a", 0.1996, 0.2265, 0.2715], ["Nb", "4a", 0.3851, 0.2927, 0.0865], ["As", "4a", 0.4619, 0.1501, 0.8164], ["Se", "4a", 0.0391, 0.1704, 0.6717], ["Se", "4a", 0.0881, 0.3115, 0.0707], ["Se", "4a", 0.1184, 0.3494, 0.4265], ["Se", "4a", 0.127, 0.0751, 0.3305], ["Se", "4a", 0.2031, 0.2017, 0.0107], ["Se", "4a", 0.2995, 0.4658, 0.0251], ["Se", "4a", 0.3088, 0.4064, 0.2503], ["Se", "4a", 0.3334, 0.2465, 0.4824], ["Se", "4a", 0.3695, 0.1548, 0.293], ["Se", "4a", 0.393, 0.3168, 0.8251], ["Se", "4a", 0.3957, 0.0916, 0.0096]], "relaxed_in": "r²SCAN+rVV10", "starting_structure": "a measured one from the Crystallography Open Database"}, "values": {"band_gap_by_LC-ωPBE_in_eV": 6.51}, "notes_on_the_results": {"notes": ["Band gap (LC-ωPBE): 6.51 eV, indirect, from a point near k = (0.41, 0, 0.27) to a point near k = (0.85, 0, −0.54). At their nearest, the two edges' k-points lie 0.24 Å⁻¹ apart. The least direct gap is 6.58 eV, at a point near k = (0.76, 0.06, −0.59). r²SCAN+rVV10's own gap is 1.42 eV, from a point near k = (0, 0.6, 0) to a point near k = (0.85, 0, −0.54), and its least direct gap is 1.49 eV. Here k is in the reciprocal axes of the conventional cell."]}, "run_times": {"this_calculation": ["LC-ωPBE single point (34 atoms, 9 k-points): 2.8 min on 32 vCPUs (AMD EPYC).", "The DFT code, double-range-separated hybrid single point with band energies (34 atoms, 9 k-points, bands at 9 k-points): 7.7 min on 32 vCPUs (AMD EPYC).", "Together these used 5.6 vCPU-hours."]}}